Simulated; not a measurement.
{"formula": "Li3CuS2", "space_group": "Ibam", "property": "band gap", "method": {"name": "HSE06, without phonons or spin–orbit coupling, but for the values that name the coupling", "program": "dft", "known_error": "In our tests on 80 compounds of Cu or Ag, HSE06 missed the measured gap by 0.35 eV on average, and was usually too narrow."}, "notes": ["Coordinates of k are in the reciprocal axes of the conventional cell."], "values": {"band_gap_eV": 3.09, "gap_type": "indirect, but nearly direct", "valence_top_at": "zone-boundary point k = (0, 1, 0)", "conduction_bottom_at": "Γ", "least_direct_gap_eV": 3.1, "least_direct_gap_at": "zone-boundary point k = (0, 1, 0)", "band_gap_with_spin_orbit_eV": 3.08}, "structure": {"cell": {"a": 5.692, "b": 11.235, "c": 6.008}, "sites": [["Li", "4a", 0, 0, 0.25], ["Li", "8g", 0, 0.2642, 0.25], ["Cu", "4d", 0.5, 0, 0], ["S", "8j", 0.2283, 0.1331, 0]], "relaxed_in": "r²SCAN", "starting_structure": "a calculated one from the Materials Project"}, "ground_state": {"method": "r²SCAN", "program": "dft", "energy_above_hull_meV_per_atom": 7, "band_gap_eV": 2.23, "magnetic_order": "none"}, "notes_on_the_results": {"notes": ["The gap with spin–orbit coupling is HSE06's, less the 0.01 eV that the coupling takes from the gap in r²SCAN on this structure."]}, "run_times": {"this_property": ["HSE06 single point (12 atoms, 48 k-points): 14 s on 16 vCPUs (Intel Xeon).", "r²SCAN+SOC single point with band energies (12 atoms, 48 k-points, with a search for the band edges over many further k-points): 15 s on 16 vCPUs (Intel Xeon).", "Together these used 7.7 vCPU-minutes.", "Of these, the runs added for a study of the band edges with spin–orbit coupling (methods run: r²SCAN+SOC) used 4.0 vCPU-minutes.", "A calculation may also rest on runs that weren't added for it."]}}